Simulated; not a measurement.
{"formula": "CaPuO4", "space_group": "R-3m", "property": "altermagnetism and spin splitting", "method": {"name": "r²SCAN+U (U = 1 eV on Pu)", "program": "dft", "known_error": "Its classing of a given order agreed with a second analysis for all 137 antiferromagnets in our tests, so it is as sure as the calculated order and structure."}, "notes": ["These values belong to the calculated collinear order, which may well not be the real one, and another order would have others.", "The values leave out spin–orbit coupling.", "The remaining notes are on the crystal's structure and ground state.", "The moments on plutonium are the spins alone, without the orbital moment, which opposes the spin and is usually as large or larger. The real moments on plutonium, and their order, may be quite different, or they may vanish.", "An order of f orbitals can distort a crystal far more here than it really does.", "With spin–orbit coupling a gap in r²SCAN+U is usually too narrow, so it needn't be nearer the real one than the gap without.", "r²SCAN+U can choose the wrong magnetic order, or give one to a crystal that really has none."], "caution": "The crystal's structure or ground state is in some doubt; see the notes after the results.", "structure": {"cell": {"a": 3.901, "c": 17.224}, "sites": [["Ca", "3a", 0, 0, 0], ["Pu", "3b", 0, 0, 0.5], ["O", "6c", 0, 0, 0.1385], ["O", "6c", 0, 0, 0.3875]], "relaxed_in": "r²SCAN+U (U = 1 eV on Pu)", "starting_structure": "a calculated one, made by putting other elements into a structure from the Materials Project or the Crystallography Open Database and relaxing it with the learned potential PET-OMat"}, "values": {"is_altermagnet": false, "largest_spin_moment_within_a_sphere_μB": 2.02}, "ground_state": {"method": "r²SCAN+U", "program": "dft", "energy_above_hull_meV_per_atom": 34, "magnetic_order": "antiferromagnetic", "kind_of_order_is_decided_in_this_method": false}, "notes_on_the_results": {"notes": ["In the calculated order, spins are parallel out to 3.90 Å, and opposed in all of the Pu–Pu pairs at 6.17 Å and in none at 6.76 Å. The real crystal's pattern can be another.", "It isn't an altermagnet, since a translation takes one spin's atoms to the other's, which makes the two spins' bands the same at every k-point. None of the orders that were searched is one.", "The remaining notes are on the crystal's structure and ground state.", "The magnetic order is undecided, since the lowest states are too close to rank with confidence.", "The gap depends on the order: in r²SCAN+U and on the same k-points, another state, with a net moment of 2.0 μB per formula unit, has a gap that is 0.22 eV narrower.", "An order of the f orbitals strains the crystal by up to 2.5% and shifts atoms by up to 0.03 Å, which is averaged out in the structure that is given."]}}